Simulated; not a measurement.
{"formula": "Ca3Pd3Ga2", "space_group": "Cmcm", "property": "electric field gradients and quadrupole couplings", "method": {"name": "r²SCAN", "program": "our DFT code", "known_error": "In our tests on 74 crystals, 83 quadrupole couplings of various elements lay typically 10% from the measured ones, and within 25% four times in five, though small ones can be far off."}, "notes": ["The gradients are for atoms at rest. Vzz is the tensor's principal value of largest size. A coupling is the size of eQVzz/h, for the isotope's tabulated quadrupole moment Q (Stone, IAEA, INDC(NDS)-0833, 2021). A site's number counts its element's sites in the structure's order."], "caution": "Some of these results are doubtful; see the notes after them.", "values": {"sites": {"Ca1": {"Vzz_1e21_V_per_m2": -1.7, "asymmetry": 0.04, "isotope": "43Ca", "quadrupole_coupling_size_MHz": 1.68, "highest_NQR_line_MHz": 0.359}, "Ca2": {"Vzz_1e21_V_per_m2": 1.59, "asymmetry": 0.73, "isotope": "43Ca", "quadrupole_coupling_size_MHz": 1.57, "highest_NQR_line_MHz": 0.317}, "Pd1": {"Vzz_1e21_V_per_m2": -7.81, "asymmetry": 0.81, "isotope": "105Pd", "quadrupole_coupling_size_MHz": 125, "highest_NQR_line_MHz": 34.0}, "Pd2": {"Vzz_1e21_V_per_m2": 4.22, "asymmetry": 0.67, "isotope": "105Pd", "quadrupole_coupling_size_MHz": 67.3, "highest_NQR_line_MHz": 18.8}, "Ga": {"Vzz_1e21_V_per_m2": 3.19, "asymmetry": 0.73, "Vzz_axis": "towards a neighbouring Pd", "isotope": "69Ga", "quadrupole_coupling_size_MHz": 13.2, "highest_NQR_line_MHz": 7.16}}}, "structure": {"cell": {"a": 4.333, "b": 10.882, "c": 14.494}, "sites": [["Ca", "4c", 0, 0.1321, 0.25], ["Ca", "8f", 0, 0.4199, 0.1089], ["Pd", "4c", 0, 0.8239, 0.25], ["Pd", "8f", 0, 0.1199, 0.0381], ["Ga", "8f", 0, 0.2855, 0.5931]], "relaxed_in": "r²SCAN", "starting_structure": "a calculated one from the Alexandria database"}, "ground_state": {"method": "r²SCAN", "program": "our DFT code", "energy_above_hull_meV_per_atom": 46, "magnetic_order": "none"}, "notes_on_the_results": {"notes": ["By Löwdin's projections, Ga's p orbital along the axis of Vzz holds 0.78 electrons, and the two across it 0.81 each on average. These counts move charge from anions to cations, so they compare only between sites with like neighbours, and to about 0.03 electron. In our tests an imbalance of under 0.2 electron followed the gradient poorly.", "The gradient at Pd1 and Pd2 is what is left of large parts that cancel. In our repeats of gradients over 0.3 × 10²¹ V/m² that passed our other checks, our DFT code's and VASP's sizes differed by over a quarter at 3 of 36 sites of Pd and 12 of 55 of Pt.", "At Ca1, Ca2, Pd1 and Pd2, a coarser mesh of k-points may change the gradient by up to a quarter, or by 0.04 × 10²¹ V/m² where it is small.", "Where the asymmetry is near 1, Vzz's sign and axis say little."]}, "run_times": {"this_property": ["Our DFT code, r²SCAN single point with electric field gradients, 2 runs (16 atoms): 38 s (288 k-points) and 50 s (648 k-points) on 16 vCPUs (Intel Xeon).", "Our DFT code, r²SCAN single point (16 atoms, 288 k-points): 40 s on 16 vCPUs (Intel Xeon).", "Together these used 34 vCPU-minutes."]}}